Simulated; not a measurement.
{"formula": "NbBO4", "space_group": "I4_1/amd", "property": "thermal expansion", "method": {"name": "the quasi-harmonic approximation to first order (Grüneisen's relation), by finite displacements in r²SCAN", "program": "The DFT code for the forces and stresses, with our own scripts for the phonons and their sums", "known_error": "In our test of r²SCAN on 31 insulators without moments, mostly simple and all bonded in three dimensions, the mean coefficient near 300 K was typically 9% from the measured one, and nine in ten were within 20%, while the seven whose axes were compared, all uniaxial, were typically 1 × 10⁻⁶/K off along an axis and 4 at worst, which a crystal that expands more may exceed."}, "notes": ["The phonons are frozen waves at 2 special wavevectors, in supercells of up to 24 atoms, with the crystal pulled and pushed by up to 0.8%.", "The modes and the stiffness are kept as at 0 K, so above 300 K a real crystal's coefficient usually rises further than these do.", "The full quasi-harmonic approximation, which lets the crystal soften as it swells and here, as a simplification, takes each frequency as a straight line in the strain, tends to overshoot in insulators.", "The listed modes are at the volume of 0 K, and their Grüneisen parameters are for pressure from all sides. A single mode's is less sure than a group's, above all at a low frequency.", "Left out are defects, melting and other changes of phase, and any anharmonicity beyond the modes' shift with strain.", "A mean coefficient is over the directions, and at one temperature unless a range is named. The bulk moduli are Reuss's bound. Those at 0 and 300 K are the static lattice's at those temperatures' volumes, so they have only the softening that comes from swelling. The modes are grouped by frequency, and their Grüneisen parameters are weighted by heat capacity. Those, the thermal pressures and any compliances are at the volume of 0 K with zero-point motion, and the mean coefficient is the thermal pressure over three times the modulus there.", "Wavevectors q are in the reciprocal axes of the conventional cell.", "The remaining notes are on the crystal's structure and ground state.", "In a wide-gap oxide of Ti, V, Nb, Ta, Mo or W, the gap in r²SCAN is typically 0 to 15% below the measured edge of absorption, by our tests."], "caution": "Some of these results are doubtful; see the notes after them.", "values": {"mean_linear_expansion_at_300_K_1e-6_per_K": 3.4, "expansion_by_axis_at_300_K_1e-6_per_K": {"a": 3.6, "b": 3.6, "c": 2.9}, "thermal_pressure_by_axis_at_300_K_MPa_per_K": {"a": 2.6, "b": 2.6, "c": 3.2}, "compliances_at_0_K_per_TPa": {"S11 + S12": 2.26, "S13": -0.69, "S33": 2.03}, "mean_linear_expansion_by_temperature_1e-6_per_K": {"100 K": null, "200 K": 2.3, "300 K": 3.4, "400 K": 4.2, "500 K": 4.7, "700 K": 5.2, "1000 K": 5.6, "1300 K": 5.7}, "mean_linear_expansion_from_300_to_1000_K_1e-6_per_K": 4.9, "fully_quasi_harmonic_expansion_at_300_K_1e-6_per_K": 3.4, "mean_gruneisen_parameter_at_300_K": 0.97, "mean_frequency_by_third_of_the_modes_cm-1": {"lowest": 256, "middle": 507, "highest": 859}, "gruneisen_parameter_by_third_of_the_modes": {"lowest": 0.9, "middle": 1.0, "highest": 1.1}, "part_of_mean_expansion_by_third_of_the_modes_1e-6_per_K": {"lowest": 1.6, "middle": 1.2, "highest": 0.6}, "thermal_pressure_at_300_K_MPa_per_K": 2.7, "zero_point_swelling_percent_of_volume": 0.73, "volume_at_300_K_Å3_per_atom": 8.95, "density_at_300_K_g_per_cm3": 5.18, "static_bulk_modulus_GPa": 273, "bulk_modulus_at_0_K_GPa": 265, "bulk_modulus_at_300_K_GPa": 263, "heat_capacity_at_constant_pressure_at_300_K_J_per_K_mol_atoms": 15.0, "specific_heat_at_300_K_J_per_g_K": 0.537, "calculated_wavevectors": [{"at": "q = (1/2, 1/2, 0)", "percent_of_zone": 50.0, "modes_as_cm-1_and_gruneisen_parameter": [[172, 1.92], [172, 1.92], [209, 0.93], [209, 0.93], [258, 2.33], [258, 2.33], [272, 0.22], [272, 0.22], [305, 0.33], [305, 0.33], [314, 0.07], [314, 0.07], [413, 0.49], [413, 0.49], [422, 1.31], [422, 1.31], [458, 1.34], [458, 1.34], [491, 1.28], [491, 1.28], [611, 0.85], [611, 0.85], [658, 0.69], [658, 0.69], [678, 0.54], [678, 0.54], [768, 1.1], [768, 1.1], [857, 1.33], [857, 1.33], [933, 1.32], [933, 1.32], [933, 1.52], [933, 1.52], [987, 1.42], [987, 1.42]]}, {"at": "q = (1/2, 0, 1/2)", "percent_of_zone": 50.0, "modes_as_cm-1_and_gruneisen_parameter": [[147, 0.8], [189, 1.7], [216, 1.42], [229, -0.29], [233, -0.07], [242, -0.66], [244, 1.52], [295, 1.02], [316, 0.0], [318, 1.07], [319, 0.99], [325, 2.57], [373, 0.63], [421, 1.13], [425, 0.54], [445, 2.09], [451, 0.76], [472, 1.04], [483, 1.0], [504, 0.83], [601, 0.51], [605, 1.42], [631, 0.86], [650, 0.66], [652, 0.61], [665, 0.64], [796, 0.88], [816, 1.14], [841, 1.2], [857, 1.57], [862, 1.43], [884, 1.47], [927, 1.52], [949, 1.32], [949, 1.25], [1092, 1.21]]}]}, "measured": ["Measured: density 5.27 g/cm³ (zircon type, X-ray density).", "Measured: volume 8.81 Å³/atom (diffraction)."], "structure": {"origin_choice": 2, "cell": {"a": 6.238, "c": 5.474}, "sites": [["Nb", "4a", 0, 0.75, 0.125], ["B", "4b", 0, 0.25, 0.375], ["O", "16h", 0, 0.0719, 0.2]], "relaxed_in": "r²SCAN", "starting_structure": "a measured one from the Crystallography Open Database"}, "ground_state": {"method": "r²SCAN", "program": "dft", "energy_above_hull_meV_per_atom": 0, "magnetic_order": "none"}, "notes_on_the_results": {"notes": ["As a check, a set that samples the zone more coarsely (one special wavevector, in a supercell of 24 atoms) gives a mean coefficient of 3.3 × 10⁻⁶/K and a mean Grüneisen parameter of 0.93, both at 300 K. Along an axis the two sets' coefficients differ by up to 0.5 × 10⁻⁶/K. Both sets were chosen by the learned potentials PET-OMAD and PET-MAD, which give 3.6 and 4.1 × 10⁻⁶/K for the mean coefficient at 300 K, on structures that the potentials relaxed and DFT didn't.", "At 100 K these wavevectors give a mean coefficient of 0.8 × 10⁻⁶/K, which may be far off and isn't counted as a result, since they stand poorly for the lowest modes.", "In the coarser set of wavevectors, the Grüneisen parameters of the groups of modes differ by up to 0.21, and their mean frequencies by up to 4%.", "Modes with a negative Grüneisen parameter cancel 2% of what the rest adds to the mean coefficient. In the coarser set that share is 2%.", "In DFT the crystal has no imaginary mode at the wavevectors that were calculated for these numbers, near the volume that zero-point motion gives it. It is stable throughout the zone in the learned potentials PET-OMAD, PET-MAD and PET-OMat, on structures that the potentials relaxed and DFT didn't.", "A separate calculation of its harmonic spectrum, by frozen waves, found no imaginary mode at its own wavevectors."]}, "run_times": {"this_property": ["The learned potential PET-OMAD, relaxation, and quasi-harmonic phonons in supercells (12-atom unit cell): 2.8 min on 4 vCPUs (AMD EPYC).", "The learned potential PET-MAD, relaxation, and quasi-harmonic phonons in supercells (12-atom unit cell): 2.1 min on 4 vCPUs (AMD EPYC).", "The learned potential PET-OMat, relaxation, and quasi-harmonic phonons in supercells (12-atom unit cell): 1.7 min on 4 vCPUs (AMD EPYC).", "r²SCAN single point, 14 runs (12 atoms, 6×6×6 k-mesh): 4 to 17 s each on 4 vCPUs, summing to 1.8 min.", "r²SCAN single point, 76 runs (24 atoms): from 8 s (72 k-points) to 14 s (90 k-points) on 16 vCPUs, summing to 13 min.", "Together these used 4.0 vCPU-hours."]}}